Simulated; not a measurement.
{"material": "amorphous SiO₂/largely crystalline HfO₂ with an oxide layer of 75% Y and 25% Sc", "family": "dipole layers between amorphous silica and largely crystalline hafnia", "design": {"dopant": "Y", "codopant": "Sc", "share": 25}, "added_cations_1e14_per_cm2": {"Sc": 1.81, "Y": 5.44}, "method": "Learned potentials made this structure. NEP89 quenched the two films, and PET-MAD relaxed them, and then, with every mass set to 25 u, melted the middle of the stack at 5000 K, held it at 3200 K for 4.5 ps, cooled it to 1400 K in 9 ps and then to 100 K, and relaxed it. r²SCAN at 500 eV (PAW, Γ point, dipole correction) then relaxed it for up to 12 steps, towards 0.12 eV/Å. Atoms tagged 0 stayed where the potentials put them, and those tagged 2 moved as one body. The undoped stacks' and crystalline oxides' values were calculated beforehand in the DFT code, with the same PAW files. A threshold shift is the vacuum step of a blank, which is the same stack with a layer of HfO₂, less this stack's.", "check_against_measurements": "This method missed its check: for six elements, differences between mean shifts were 0.32 V off, where 0.25 was allowed and predicting no change gives 0.44. That supports a large change's direction, and not its size. The other quantities are unchecked. Measured with Sc alone, in other stacks: −0.05 V for a whole film of its oxide, with fixed charge taken out (Adachi et al., ECS Transactions 11(4), 157, 2007). Measured with Y alone, in other stacks: −0.14 V for 0.1 nm of its oxide, and −0.22 V for 0.7 nm (Zheng et al., IEEE Transactions on Electron Devices, 2022).", "limits": "There is no silicon channel, gate metal or fixed charge, and the layer was put at the interface by hand. The potentials have no explicit long-range electrostatics. PET-MAD's energies favour large dipoles more than r²SCAN's do, so it probably exaggerates differences between layers. The slab's free faces can set its gap. The melt's height is fixed by an assumed volume for each oxide, which the added thickness mostly repeats.", "note": "This is one small glass. Its step scatters from glass to glass by 0.6 to 1.2 V, depending on the layer, so only the mean of many is a prediction. A state's shares are as the DFT code divides it among the atoms, and another division would give other shares.", "zero_of_the_shifts": "The blank only adds HfO₂ to HfO₂, which should shift nothing, yet its vacuum step lies 0.26 ± 0.05 V from that of the stack with no layer, for an unknown cause. So the zero of these shifts is unsure by about that much, and those from the blank were mostly more negative than the measured ones.", "threshold_shift_of_all_cells_V": {"mean": -0.371, "standard_error": 0.071, "cells": 128, "mean_from_the_stack_with_no_layer": -0.106}, "r2SCAN": {"vacuum_step_hafnia_less_silica_eV": -1.214, "slab_gap_eV": 3.534, "highest_filled_state_shares": {"Si": 0.01, "O": 0.94, "Hf": 0.0, "Y": 0.03, "Sc": 0.02}, "lowest_empty_state_shares": {"Si": 0.0, "O": 0.4, "Hf": 0.6, "Y": 0.0, "Sc": 0.0}, "threshold_shift_V": 0.593, "largest_force_left_eV_per_angstrom": 0.058, "dopants": {"Sc": {"effective_coordination_number": 4.9, "oxygen_bond_angstrom": 2.068, "share_of_its_oxygens_on_Si": 0.45, "share_of_its_oxygens_on_Hf": 0.64}, "Y": {"effective_coordination_number": 5.34, "oxygen_bond_angstrom": 2.259, "share_of_its_oxygens_on_Si": 0.64, "share_of_its_oxygens_on_Hf": 0.4}}, "Si_O_Si_bridges": 40, "oxygens_on_one_Si": 17, "O_O_bonds": 0}, "structure_from_the_learned_potentials": {"cell_angstrom": [10.5, 10.5, 29.0], "elements": "Si O O Si Si O O O O Si O O O Si O Si O Si O O O O Si O Si Si Si Si O O Si O O O Si Si Si Si O O O O Si O O O Si O O O O O O O O Si O O O O O O O O O Si O Si O Si O Si O O O Hf O O Hf O Hf Hf Hf O O Hf Hf O Hf O O O Hf O Hf O O O O O Hf Hf O O Hf O Hf O O O O O O Hf Hf O O Hf O O O O O Hf O Hf O O O Hf O Hf O O O Hf Hf O O Hf O O O O O Y O Y Sc O Y O Sc O O O Y Y O O O O O Y", "tags": "01111010111010101101110001110011001101001000010100111111110111100010000121221121212121122221121111212221221111211112212212112222221221121211212111111111111111111111", "positions_angstrom": [[6.169, 8.598, 8.394], [9.642, 0.372, 12.24], [9.782, 3.17, 9.666], [8.373, 0.464, 11.251], [6.581, 1.332, 13.358], [3.147, 6.063, 6.635], [3.613, 5.769, 10.702], [7.966, 6.501, 5.891], [5.586, 8.26, 9.868], [6.126, 6.596, 13.473], [7.398, 1.654, 11.884], [3.481, 0.656, 8.055], [6.498, 2.888, 13.923], [1.668, 5.991, 7.325], [5.09, 5.378, 12.985], [1.436, 3.488, 6.026], [10.054, 8.119, 12.762], [0.963, 0.812, 12.205], [7.749, 8.847, 8.585], [3.79, 2.07, 15.262], [4.901, 1.213, 10.107], [1.53, 7.24, 11.296], [9.06, 3.06, 6.371], [9.16, 4.525, 7.016], [2.323, 1.757, 8.242], [0.093, 3.69, 11.009], [4.691, 4.827, 11.442], [2.07, 6.081, 10.334], [2.502, 4.258, 5.013], [5.231, 5.897, 5.235], [8.784, 7.82, 9.333], [9.618, 4.447, 12.058], [0.892, 1.212, 8.764], [1.892, 6.64, 8.805], [6.708, 8.226, 11.05], [1.965, 5.126, 15.365], [6.396, 6.218, 6.379], [0.436, 8.42, 11.437], [6.425, 4.864, 7.316], [9.197, 1.808, 7.405], [3.538, 1.434, 17.931], [5.918, 7.503, 7.234], [6.14, 3.351, 6.739], [2.119, 2.193, 6.69], [5.834, 2.175, 7.809], [2.834, 2.62, 9.538], [3.899, 4.96, 5.662], [1.257, 9.81, 11.556], [10.445, 3.09, 5.431], [4.702, 3.563, 5.99], [5.974, 7.766, 12.378], [2.766, 1.135, 11.948], [1.234, 4.723, 10.548], [0.637, 2.31, 11.641], [6.094, 4.708, 10.697], [3.648, 2.012, 10.857], [4.124, 3.316, 11.704], [8.875, 0.762, 9.754], [7.493, 2.953, 5.856], [5.552, 2.864, 16.84], [7.885, 7.194, 10.559], [10.06, 8.497, 10.045], [0.586, 3.342, 18.215], [9.209, 6.753, 8.223], [0.376, 6.528, 6.404], [5.028, 0.92, 8.473], [7.435, 9.654, 11.333], [9.854, 1.72, 8.887], [5.696, 10.062, 7.973], [9.309, 6.097, 6.774], [1.32, 4.409, 7.386], [4.501, 1.627, 16.642], [7.448, 10.088, 22.17], [5.921, 7.225, 14.918], [2.194, 2.352, 23.935], [5.698, 3.724, 22.46], [2.006, 5.638, 16.924], [2.28, 0.969, 19.956], [3.95, 6.308, 23.563], [2.182, 8.792, 20.354], [2.198, 3.722, 22.462], [7.375, 6.944, 16.34], [9.197, 8.974, 22.462], [7.208, 8.289, 17.954], [5.7, 5.162, 23.986], [7.512, 1.955, 19.902], [0.572, 7.481, 19.823], [7.446, 7.562, 21.978], [0.45, 6.309, 23.563], [0.445, 7.561, 21.978], [9.197, 7.604, 23.936], [5.778, 8.73, 20.306], [2.244, 10.162, 18.228], [5.699, 10.412, 23.985], [1.979, 4.796, 18.652], [3.516, 4.916, 15.003], [9.127, 8.39, 20.071], [5.393, 6.309, 19.444], [2.195, 7.602, 23.938], [5.56, 1.01, 19.751], [2.197, 8.973, 22.464], [7.449, 6.309, 23.562], [3.942, 7.561, 21.979], [5.45, 0.309, 16.555], [0.448, 1.06, 23.56], [0.448, 10.087, 22.172], [0.458, 2.086, 19.89], [9.236, 2.896, 16.422], [9.37, 0.05, 16.373], [2.099, 3.481, 20.382], [0.444, 2.311, 21.976], [2.234, 10.438, 16.249], [7.674, 0.592, 14.304], [9.24, 4.402, 17.87], [7.278, 7.332, 19.784], [9.198, 10.412, 23.986], [3.941, 2.311, 21.977], [5.887, 4.52, 18.434], [0.449, 4.838, 22.173], [2.198, 10.411, 23.986], [3.891, 3.986, 18.608], [5.695, 2.354, 23.931], [0.023, 5.771, 18.975], [3.937, 7.671, 19.888], [2.2, 5.161, 23.987], [3.948, 1.06, 23.561], [9.195, 2.354, 23.932], [3.948, 4.837, 22.172], [5.695, 7.603, 23.934], [9.198, 3.725, 22.46], [1.203, 3.701, 15.296], [7.448, 1.06, 23.559], [3.947, 10.087, 22.172], [9.226, 3.343, 20.295], [9.299, 0.772, 20.053], [5.697, 8.975, 22.461], [3.902, 2.275, 19.851], [7.443, 2.313, 21.975], [5.8, 3.466, 20.328], [9.42, 10.031, 18.369], [9.199, 5.162, 23.986], [7.533, 5.769, 13.434], [7.449, 4.84, 22.17], [0.594, 8.759, 18.272], [2.4, 6.367, 19.813], [0.664, 1.865, 16.117], [7.537, 3.197, 18.315], [7.491, 4.008, 12.104], [5.139, 4.081, 15.119], [8.625, 7.912, 15.096], [7.589, 1.585, 16.353], [8.935, 5.64, 16.31], [5.782, 9.961, 18.44], [7.575, 0.482, 18.312], [0.475, 0.826, 18.202], [3.942, 8.973, 18.349], [9.429, 9.744, 14.293], [3.292, 0.309, 14.162], [1.026, 0.664, 13.863], [7.749, 5.688, 18.777], [6.117, 5.291, 16.584], [5.222, 0.549, 13.232], [1.232, 6.222, 14.454], [9.712, 6.233, 14.008]]}, "structure_after_r2SCAN": {"cell_angstrom": [10.5, 10.5, 29.0], "elements": "Si O O Si Si O O O O Si O O O Si O Si O Si O O O O Si O Si Si Si Si O O Si O O O Si Si Si Si O O O O Si O O O Si O O O O O O O O Si O O O O O O O O O Si O Si O Si O Si O O O Hf O O Hf O Hf Hf Hf O O Hf Hf O Hf O O O Hf O Hf O O O O O Hf Hf O O Hf O Hf O O O O O O Hf Hf O O Hf O O O O O Hf O Hf O O O Hf O Hf O O O Hf Hf O O Hf O O O O O Y O Y Sc O Y O Sc O O O Y Y O O O O O Y", "tags": "01111010111010101101110001110011001101001000010100111111110111100010000121221121212121122221121111212221221111211112212212112222221221121211212111111111111111111111", "positions_angstrom": [[6.169, 8.598, 8.394], [9.725, 0.378, 12.152], [9.773, 3.158, 9.685], [8.44, 0.431, 11.188], [6.639, 1.258, 13.21], [3.147, 6.063, 6.635], [3.67, 5.752, 10.64], [7.966, 6.501, 5.891], [5.615, 8.259, 9.88], [6.213, 6.548, 13.446], [7.457, 1.629, 11.759], [3.481, 0.656, 8.055], [6.581, 2.803, 13.786], [1.668, 5.991, 7.325], [5.206, 5.346, 12.882], [1.436, 3.488, 6.026], [10.144, 8.089, 12.647], [1.026, 0.811, 12.119], [7.749, 8.847, 8.585], [3.929, 1.932, 15.083], [4.926, 1.214, 10.093], [1.644, 7.278, 11.251], [9.06, 3.06, 6.371], [9.16, 4.525, 7.016], [2.323, 1.757, 8.242], [0.136, 3.694, 10.994], [4.76, 4.812, 11.358], [2.125, 6.077, 10.314], [2.502, 4.258, 5.013], [5.231, 5.897, 5.235], [8.797, 7.826, 9.317], [9.663, 4.446, 12.044], [0.892, 1.212, 8.764], [1.892, 6.64, 8.805], [6.756, 8.21, 11.044], [2.091, 5.006, 15.125], [6.396, 6.218, 6.379], [0.517, 8.431, 11.334], [6.425, 4.864, 7.316], [9.197, 1.808, 7.405], [3.696, 1.272, 17.718], [5.918, 7.503, 7.234], [6.14, 3.351, 6.739], [2.119, 2.193, 6.69], [5.834, 2.175, 7.809], [2.858, 2.643, 9.508], [3.899, 4.96, 5.662], [1.31, 9.84, 11.403], [10.445, 3.09, 5.431], [4.702, 3.563, 5.99], [6.055, 7.754, 12.388], [2.808, 1.136, 11.879], [1.258, 4.74, 10.529], [0.704, 2.331, 11.617], [6.144, 4.674, 10.583], [3.683, 2.027, 10.818], [4.176, 3.319, 11.661], [8.897, 0.701, 9.682], [7.493, 2.953, 5.856], [5.714, 2.675, 16.673], [7.921, 7.174, 10.541], [10.105, 8.488, 9.972], [0.804, 3.17, 17.968], [9.209, 6.753, 8.223], [0.376, 6.528, 6.404], [5.028, 0.92, 8.473], [7.523, 9.616, 11.334], [9.854, 1.72, 8.887], [5.696, 10.062, 7.973], [9.309, 6.097, 6.774], [1.32, 4.409, 7.386], [4.664, 1.446, 16.435], [7.678, 9.888, 21.925], [6.029, 7.159, 14.9], [2.424, 2.152, 23.691], [5.928, 3.524, 22.215], [2.107, 5.473, 16.699], [2.484, 0.793, 19.743], [4.18, 6.107, 23.318], [2.403, 8.624, 20.108], [2.428, 3.522, 22.218], [7.568, 6.77, 16.2], [9.427, 8.774, 22.218], [7.465, 8.185, 17.759], [5.93, 4.962, 23.742], [7.725, 1.806, 19.66], [0.792, 7.316, 19.582], [7.676, 7.362, 21.734], [0.68, 6.109, 23.318], [0.675, 7.361, 21.734], [9.428, 7.404, 23.691], [6.004, 8.568, 20.068], [2.436, 9.983, 18.002], [5.929, 10.212, 23.741], [2.186, 4.63, 18.416], [3.649, 4.815, 14.806], [9.35, 8.229, 19.861], [5.622, 6.165, 19.194], [2.425, 7.402, 23.693], [5.757, 0.851, 19.51], [2.427, 8.773, 22.219], [7.679, 6.109, 23.317], [4.172, 7.361, 21.735], [5.63, 0.151, 16.341], [0.678, 0.86, 23.316], [0.678, 9.887, 21.928], [0.675, 1.909, 19.645], [9.437, 2.771, 16.19], [9.533, -0.046, 16.174], [2.311, 3.31, 20.139], [0.674, 2.11, 21.732], [2.451, 10.27, 16.03], [7.725, 0.498, 14.144], [9.465, 4.259, 17.632], [7.504, 7.188, 19.558], [9.428, 10.212, 23.741], [4.171, 2.11, 21.732], [6.09, 4.37, 18.208], [0.679, 4.638, 21.928], [2.428, 10.211, 23.742], [4.096, 3.843, 18.382], [5.925, 2.154, 23.687], [0.231, 5.597, 18.783], [4.16, 7.516, 19.642], [2.43, 4.961, 23.743], [4.178, 0.86, 23.316], [9.425, 2.154, 23.687], [4.178, 4.637, 21.928], [5.925, 7.403, 23.69], [9.428, 3.524, 22.216], [1.324, 3.592, 15.003], [7.678, 0.86, 23.314], [4.177, 9.886, 21.928], [9.445, 3.18, 20.052], [9.51, 0.606, 19.82], [5.927, 8.774, 22.217], [4.102, 2.106, 19.607], [7.673, 2.113, 21.731], [6.028, 3.295, 20.081], [9.612, 9.878, 18.138], [9.429, 4.962, 23.741], [7.618, 5.721, 13.386], [7.679, 4.639, 21.926], [0.786, 8.593, 18.033], [2.627, 6.223, 19.527], [0.851, 1.75, 15.881], [7.758, 3.065, 18.08], [7.537, 3.99, 12.004], [5.226, 3.896, 14.975], [8.755, 7.806, 14.978], [7.754, 1.503, 16.169], [9.16, 5.495, 16.077], [5.998, 9.802, 18.203], [7.773, 0.361, 18.098], [0.686, 0.656, 17.967], [4.159, 8.822, 18.119], [9.477, 9.648, 14.144], [3.379, 0.142, 13.985], [1.111, 0.599, 13.764], [7.955, 5.59, 18.46], [6.314, 5.083, 16.349], [5.287, 0.478, 13.039], [1.39, 6.138, 14.233], [9.854, 6.139, 13.862]]}, "run_times": ["melt and quench of 2 cells with the learned potential PET-MAD, 64 runs (164 atoms): 2,374 to 6,176 s each on 4 vCPUs (AMD EPYC, Intel Xeon).", "r²SCAN relaxation, 128 runs (164 atoms): 116 to 1,543 s each on 16 vCPUs (AMD EPYC, Intel Xeon).", "HSE06 single point, 4 runs (164 atoms): 417 to 856 s each on 16 vCPUs (AMD EPYC, Intel Xeon)."]}